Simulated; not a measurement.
{"formula": "YSc2Mg2", "space_group": "Cmcm", "property": "Bader charges", "method": {"name": "r²SCAN, with Bader's analysis of the density", "program": "our DFT code", "known_error": "In our tests on over 100 crystals, our DFT code's and VASP's mean charges of an element differed by 0.01 e in the median, and by about 0.3 e at most, in perchlorates, where our DFT code's match a calculation with all the electrons."}, "notes": ["Sites are numbered by element in the order of the structure's list, and are given only where an element's atoms differ by 0.05 e or more.", "A Bader charge is not an oxidation state: in a salt it's usually smaller, and in an alloy it also counts how the atoms share the space.", "Our own script averages the atoms' charges, and gives any maximum of the density on a bond between two like atoms of a non-metal or metalloid to those atoms.", "Electrons between the atoms, as in an electride, count as an atom's unless the density has a maximum there."], "caution": "The crystal's structure or ground state is in some doubt; see the notes after the results.", "structure": {"cell": {"a": 3.543, "b": 26.965, "c": 5.315}, "sites": [["Y", "4c", 0, 0.1541, 0.25], ["Sc", "4c", 0, 0.7633, 0.25], ["Sc", "4c", 0, 0.9552, 0.25], ["Mg", "4c", 0, 0.3604, 0.25], ["Mg", "4c", 0, 0.5505, 0.25]], "relaxed_in": "r²SCAN", "starting_structure": "a calculated one from the Alexandria database"}, "values": {"mean_charges_e": {"Y": 0.83, "Sc": 0.59, "Mg": -0.88}, "charges_of_unlike_sites_e": {"Sc1": 0.32, "Sc2": 0.86, "Mg1": -1.03, "Mg2": -0.73}, "mean_basin_volumes_Å3": {"Y": 23.9, "Sc": 21.5, "Mg": 29.0}, "electrons_outside_the_atoms_per_formula_unit": 0.25}, "ground_state": {"method": "r²SCAN", "program": "our DFT code", "energy_above_hull_meV_per_atom": 34, "magnetic_order": "ferromagnetic", "kind_of_order_is_decided_in_this_method": false}, "notes_on_the_results": {"notes": ["The density has maxima away from the nuclei, whose 0.25 electrons per formula unit belong to no atom.", "The remaining notes are on the crystal's structure and ground state.", "The magnetic order is undecided, since the lowest states are too close to rank with confidence. DFT often gives a metal weak moments that the real one lacks, so this one's may not be real."]}, "run_times": {"this_property": ["Our DFT code, r²SCAN single point with Bader charges (10 atoms, 450 k-points, spin-polarised): 42 s on 16 vCPUs (AMD EPYC)."]}}